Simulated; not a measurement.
{"series": "Guests put into the same voids of amorphous TiN, in which only the guest changes", "guest": "Nb", "host": "amorphous TiN", "what": "One extra Nb atom, put in turn into each cell's roomiest void and the roomiest that lies 4.5 Å or more from that, and the lowest way that was found out of the place in which it comes to rest. That can be the site of a host atom, which it has pushed away. These are single hops, often uphill or with neighbours moving too, and not a path across the film.", "method": "Plane-wave PAW DFT in our DFT code, in neutral cells at the host's own lattice, with a Gaussian smearing of 0.1 eV and no vibrational terms. r²SCAN relaxed the atoms to about 0.025 eV/Å, and ran climbing-image elastic bands to 0.06, at the one k-point (¼, ¼, ¼) and without the program's default test that a top has only one unstable direction. Its energies are single points with a search for lower electronic states, on a shifted 2×2×2 mesh, with a smooth cutoff centred on 510 eV, and are extrapolated to no smearing. PBEsol and RPBE have the same structures, scaled to the host's volume in that functional, with no relaxation or search of their own, so a very low barrier can come out negative. They start from r²SCAN's state, or for a foreign guest from V to Ni afresh, with a moment on it.", "search": "The learned potential PET-MAD-S 1.6 let the guest fall, up to six times, to any lower state that it found within 2 Å or behind a barrier under 0.3 eV. It then pulled it in up to 16 directions until it rested in a well 2 Å or more away, and relaxed up to six of those paths. r²SCAN ran up to four of the lowest. From r²SCAN's start, another learned potential then made bands to up to 32 points around the guest, and r²SCAN ran up to three of the lowest. Where r²SCAN met a lower start, both searches proposed again from there, for up to six rounds in all. r²SCAN's lowest band from the last start that moves the guest 1.8 Å or more is given, with any that ends in a well preferred.", "definitions": "The solution energy is the cell's with the guest, less the host's and that of an atom of the guest's element. Where the host relaxed to a lower state once the guest was taken out, that state is the reference (host_settled_by_eV). The barrier is the path's top over its start, and the top over the element is the sum of those two. Any settling of the glass along the path counts in its top and end. An element's reference is its crystal, relaxed in each functional: body-centred cubic Nb. A rate is (kT/h) exp(−barrier/kT), with that prefactor assumed, for a guest that is already at the start. It ignores the hop back, and so is no rate of diffusion. Neighbours lie within 0.45 Å of the sum of the two covalent radii. Charges and volumes are Bader's, and are null where the program warned of unstable basins at or beside the guest, and for Be, whose charges proved erratic. Moments are Hirshfeld's, and in a host that is otherwise no magnet a small one on the cell alone may be an artefact. atoms_near lists those within 3.6 Å of the guest, by their x, y and z from it in Å. band is at the one k-point, and gives each image's distance of the guest from its start in Å, and its energy in eV. Of the other bands, an unfinished one was usually stopped as too high, so its top is no saddle, and one to no well ends under 0.05 eV below its top. band's_warnings are the program's own codes. estimated_change_at_a_relaxed_volume_eV comes from the pressures and the bulk modulus, and isn't included in any value.", "lab_check": "This missed its check. It rests on three loose measurements of Cu's activation energy, with a mark of 25% on average. The last probably includes the energy of solution, and our mean top over the element is 58% under it. We found no value that we could use for amorphous Ta–N, Ta–Si–N, Ti–Si–N, W–N or a carbide. In 32 scored cases in metallic glasses the same barrier was on average 53% off, and too low in all. So these single hops' barriers and rates shouldn't be taken for those of long-range diffusion. No solution energy was checked.", "known_errors": "Sites differ, so in nitrides and carbides a case's mean solution energy has a standard error of about 0.24 eV (34% of its typical size), and its mean barrier one of 0.23 eV (18%). In other hosts those are 0.16 eV (26%) and 0.18 eV (16%). A missed path leaves a barrier too high, and a missed site leaves a solution energy too high and usually its barrier too low. A settling of the glass that no run exposed counts as binding, and leaves a solution energy too low. The later rounds of the search lowered the first round's top by over 0.1 eV in 161 of 791 voids. In 5% of hops the motion across the top is chiefly the host's, so the barrier of the guest's own step may differ. In 15 cases, a search twice as hard from another seed moved 90 solution energies by a mean of 0.24 eV (31% of their mean size): 22 down and 14 up by over 0.1 eV, and at worst by 2.0. It moved 88 barriers by a mean of 0.29 eV (22% of their mean size): 22 down and 24 up by over 0.1 eV, and at worst by 2.5. It moved those 15 cases' mean barriers by a mean of 0.16 eV (12% of their mean size). Going from the one k-point to the mesh moved 1309 barriers of voids and vacancies by a mean of 0.05 eV (5% of their mean size), and a 3×3×3 mesh then moved 16 voids' barriers by a mean of 0.02 eV (1% of their mean size). VASP's r²SCAN, on the same structures, differed from 23 barriers by a mean of 0.005 eV (0.5% of their mean size). The test of a top's order left 13 voids' barriers unchanged, 12 of them in metallic glasses. Three more, in trial cells of nitrides, gave no comparison, as the repeat found a lower start. No larger cell was tried.", "the_host": {"cells": "2 periodic cells with no surface, chosen from four or five for a low energy and no strong Bragg peak, though so small a cell can be partly ordered or demixed. Learned potentials quenched them from the melt (PET-MAD-S 1.6 at about 700 and 2000 K/ps), with springs to keep hot anions from pairing. The learned PET-MAD-S 1.6 annealed each briefly and kept whichever of 340 or more local disturbances, swaps of unlike atoms among them, lowered it, and r²SCAN relaxed it to about zero stress. Such a glass can still settle further, and a deposited film can be more porous, less pure or crystalline.", "atoms_in_a_cell": {"N": 60, "Ti": 60}, "in_r²SCAN_without_spin": {"density_g_cm3": 4.77, "one_cell's_rough_bulk_modulus_GPa": 200, "states_at_the_Fermi_level_per_eV_and_atom": 0.4, "mean_Bader_charges_e": {"N": -1.73, "Ti": 1.73}}}, "over_the_voids": {"solution_energy_eV": {"count": 3, "mean": {"PBEsol": 0.09, "RPBE": 0.54}, "r²SCAN's_range": [-0.69, 1.53], "r²SCAN's_standard_error": 0.65, "methods'_agreement_beyond_0.05_eV": {"on_each_member's_sign": {"agree": 2, "disagree": 0, "too_close_to_tell": 1}, "on_each_pair's_order": {"agree": 3, "disagree": 0}}}, "barrier_eV": {"count": 3, "mean": {"PBEsol": 2.22, "RPBE": 2.15}, "r²SCAN's_range": [0.83], "r²SCAN's_standard_error": 0.79, "methods'_agreement_beyond_0.05_eV": {"on_each_member's_sign": {"agree": 3, "disagree": 0}, "on_each_pair's_order": {"agree": 3, "disagree": 0}}}, "top_over_the_element_eV": {"count": 3, "mean": {"PBEsol": 2.31, "RPBE": 2.69}, "r²SCAN's_standard_error": 0.19, "methods'_agreement_beyond_0.05_eV": {"on_each_member's_sign": {"agree": 3, "disagree": 0}, "on_each_pair's_order": {"agree": 3, "disagree": 0}}}}, "voids": [{"cell": 1, "barrier_eV": {"PBEsol": 2.69, "RPBE": 2.68}, "end_over_start_eV": {"PBEsol": 1.3, "RPBE": 1.59}, "log10_of_the_hop's_rate_per_s": {"100 °C": {"r²SCAN": -24.8, "PBEsol": -23.5, "RPBE": -23.3, "spread": 1.5}, "400 °C": {"r²SCAN": -7.8, "PBEsol": -7.0, "RPBE": -6.9, "spread": 0.9}}, "in_r²SCAN": {"start's_distance_from_the_void_Å": 0.6, "at_the_start": {"neighbours": {"N": {"count": 5, "shortest_Å": 2.05, "mean_Å": 2.17}, "Ti": {"count": 11, "shortest_Å": 2.54, "mean_Å": 3.01}}, "charge_e": 1.28, "volume_Å³": 12.9, "moment_μB": 0.0}, "host_atoms_displaced_over_1_Å_at_the_start": {}, "rise_in_the_cell's_pressure_on_insertion_GPa": 2.27, "estimated_change_at_a_relaxed_volume_eV": {"solution_energy": -0.1, "barrier": -0.01}, "at_the_top": {"neighbours": {"N": {"count": 4, "shortest_Å": 2.14, "mean_Å": 2.27}, "Ti": {"count": 9, "shortest_Å": 2.45, "mean_Å": 2.88}}, "charge_e": 0.64, "volume_Å³": 16.1, "moment_μB": 0.0, "atoms_near": "N -0.74 -1.76 0.96; N 1.83 1.19 0.46; N -0.58 1.20 1.82; Ti 0.62 -2.27 -0.70; N -0.91 -1.42 -1.79; Ti 0.59 2.37 -0.57; Ti -2.38 -1.20 -0.18; Ti -2.14 1.55 0.55; Ti 1.92 0.18 -2.03; Ti 1.36 0.73 2.43; Ti -1.26 -0.59 2.57; N -2.65 0.56 -1.23; Ti 0.88 -2.43 2.07; N -3.05 -0.25 1.54; N 2.11 -2.67 0.64; N -1.32 3.25 -0.30; N 2.11 2.16 -1.95"}, "moving_most_across_the_top": "the guest", "at_the_end": {"neighbours": {"N": {"count": 6, "shortest_Å": 2.11, "mean_Å": 2.3}, "Ti": {"count": 11, "shortest_Å": 2.44, "mean_Å": 3.05}}, "charge_e": 1.02, "volume_Å³": 15.3, "moment_μB": 0.0}, "jump_Å": 3.76, "neighbours_left_behind": 11, "other_atoms_that_moved_over_1_Å": ["N 2.3"], "band": [[0.0, 0.0], [0.1, 0.27], [0.4, 0.85], [0.7, 1.56], [1.3, 2.27], [1.8, 2.0], [1.9, 2.35], [2.3, 2.72], [2.9, 2.5], [3.5, 1.67], [3.8, 1.38]], "other_bands'_tops_eV": ["2.73", "3.09 (unfinished)", "5.13 (unfinished)", "5.43 (unfinished)", "3.00 (unfinished)"], "moved_with_spin": false, "rise_in_the_cell's_pressure_from_start_to_top_GPa": 0.13}}, {"cell": 1, "no_barrier": "The cell has largely crystallised around this guest, so this place gives no value."}, {"cell": 2, "doubts": ["Some of these results are doubtful; see the notes after them."], "solution_energy_eV": {"r²SCAN": -0.69, "PBEsol": -1.01, "RPBE": -0.37}, "barrier_eV": {"RPBE": 3.04}, "top_over_the_element_eV": {"PBEsol": 2.44, "RPBE": 2.67}, "end_over_start_eV": {"PBEsol": 2.65, "RPBE": 2.3}, "log10_of_the_hop's_rate_per_s": {"100 °C": {"r²SCAN": -33.7, "PBEsol": -33.7, "RPBE": -28.2, "spread": 5.5}, "400 °C": {"r²SCAN": -12.7, "PBEsol": -12.7, "RPBE": -9.6, "spread": 3.1}}, "host_settled_by_eV": {"r²SCAN": 0.33}, "in_r²SCAN": {"start's_distance_from_the_void_Å": 0.6, "at_the_start": {"neighbours": {"N": {"count": 4, "shortest_Å": 2.04, "mean_Å": 2.19}, "Ti": {"count": 11, "shortest_Å": 2.72, "mean_Å": 3.04}}, "charge_e": 0.89, "volume_Å³": 16.1, "moment_μB": 0.0}, "host_atoms_displaced_over_1_Å_at_the_start": {}, "rise_in_the_cell's_pressure_on_insertion_GPa": 0.33, "estimated_change_at_a_relaxed_volume_eV": {"solution_energy": -0.02, "barrier": -0.21}, "at_the_top": {"neighbours": {"N": {"count": 3, "shortest_Å": 1.96, "mean_Å": 2.07}, "Ti": {"count": 8, "shortest_Å": 2.51, "mean_Å": 2.95}}, "charge_e": 1.01, "volume_Å³": 17.1, "moment_μB": 0.0, "atoms_near": "N 1.39 -1.14 0.78; N -0.94 -1.48 -1.14; N -0.82 2.00 -0.03; Ti -1.63 0.63 -1.80; Ti 0.64 2.15 1.40; Ti 0.86 -2.54 -0.76; Ti 2.74 -0.02 -0.81; Ti -2.45 1.23 0.82; N 0.22 1.29 -2.55; Ti 2.42 0.03 2.04; Ti -2.87 -1.45 -0.22; N 1.87 -1.46 -2.28; N 0.04 1.47 3.06; N -3.42 0.42 -0.84; N -2.22 -2.43 1.39; Ti -0.63 3.06 -1.75"}, "moving_most_across_the_top": "the guest", "at_the_end": {"neighbours": {"N": {"count": 5, "shortest_Å": 2.04, "mean_Å": 2.24}, "Ti": {"count": 10, "shortest_Å": 2.48, "mean_Å": 3.03}}, "charge_e": 1.21, "volume_Å³": 14.3, "moment_μB": 0.0}, "jump_Å": 3.14, "neighbours_left_behind": 10, "other_atoms_that_moved_over_1_Å": ["N 1.1"], "band": [[0.0, 0.0], [0.1, 0.39], [0.2, 0.75], [0.5, 1.58], [1.5, 3.49], [2.3, 3.07], [2.5, 2.96], [2.6, 3.06], [3.0, 2.88], [3.0, 2.83], [3.1, 2.71]], "other_bands'_tops_eV": ["3.49", "2.19 (to no well)", "2.19 (to no well)", "3.69 (unfinished)", "4.05 (unfinished)"], "proposed_paths_that_gave_no_band": 1, "moved_with_spin": false, "rise_in_the_cell's_pressure_from_start_to_top_GPa": 2.14}, "notes_on_the_results": {"doubts": ["The host settled by 0.3 eV around this guest, so its cell is no longer quite the one that other guests met."]}}, {"cell": 2, "doubts": ["Some of these results are doubtful; see the notes after them."], "solution_energy_eV": {"r²SCAN": 1.53, "PBEsol": 1.28, "RPBE": 1.74}, "barrier_eV": {"r²SCAN": 0.83, "PBEsol": 0.53, "RPBE": 0.73}, "top_over_the_element_eV": {"PBEsol": 1.82, "RPBE": 2.47}, "end_over_start_eV": {"r²SCAN": -0.02, "PBEsol": -0.32, "RPBE": -0.16}, "log10_of_the_hop's_rate_per_s": {"100 °C": {"r²SCAN": 1.7, "PBEsol": 5.7, "RPBE": 3.1, "spread": 4.0}, "400 °C": {"r²SCAN": 6.9, "PBEsol": 9.2, "RPBE": 7.7, "spread": 2.3}}, "host_settled_by_eV": {"r²SCAN": 1.75}, "in_r²SCAN": {"start's_distance_from_the_void_Å": 1.4, "at_the_start": {"neighbours": {"N": {"count": 5, "shortest_Å": 2.07, "mean_Å": 2.14}, "Ti": {"count": 9, "shortest_Å": 2.64, "mean_Å": 2.96}}, "charge_e": 1.37, "volume_Å³": 13.2, "moment_μB": 0.0}, "host_atoms_displaced_over_1_Å_at_the_start": {"N": 1, "Ti": 3}, "rise_in_the_cell's_pressure_on_insertion_GPa": 1.28, "estimated_change_at_a_relaxed_volume_eV": {"solution_energy": -0.04, "barrier": 0.02}, "at_the_top": {"neighbours": {"N": {"count": 4, "shortest_Å": 2.03, "mean_Å": 2.12}, "Ti": {"count": 9, "shortest_Å": 2.74, "mean_Å": 3.02}}, "charge_e": 1.38, "volume_Å³": 14.4, "moment_μB": 0.0}, "moving_most_across_the_top": "the guest", "at_the_end": {"neighbours": {"N": {"count": 5, "shortest_Å": 2.05, "mean_Å": 2.15}, "Ti": {"count": 10, "shortest_Å": 2.81, "mean_Å": 3.16}}, "charge_e": 1.8, "volume_Å³": 13.1, "moment_μB": 0.0}, "jump_Å": 1.85, "neighbours_left_behind": 4, "other_atoms_that_moved_over_1_Å": ["Ti 2.8"], "band": [[0.0, 0.0], [0.1, 0.39], [0.2, 0.45], [0.9, 0.7], [1.4, 0.24], [1.5, -0.53], [1.8, -0.02], [1.9, 0.05], [1.8, 0.35], [1.9, 0.37], [1.9, 0.0]], "band's_warnings": ["neb_end_point"], "other_bands'_tops_eV": ["1.52", "1.53", "1.64", "1.64 (unfinished)", "2.32 (unfinished)"], "moved_with_spin": false, "rise_in_the_cell's_pressure_from_start_to_top_GPa": -0.45}, "notes_on_the_results": {"doubts": ["Between its ends the band dips 0.5 eV below both, so the barrier isn't that of leaving the lowest state on the way.", "The host settled by 1.8 eV around this guest, so its cell is no longer quite the one that other guests met."]}}], "run_times": ["a search for paths on the learned potential PET-MAD-S 1.6 (121 atoms): 7,410 s on 16 vCPUs (AMD EPYC).", "r²SCAN relaxations and elastic bands in our DFT code, for a guest in a void, 15 runs (121 atoms): 40 to 102 s each on one H100.", "searches for saddles and their ends with a learned potential, and not DFT, 8 runs (121 atoms): 52 to 160 s each on one shared H100.", "searches for lower electronic states, and single points in r²SCAN, PBEsol and RPBE, in our DFT code, 7 runs (120 to 121 atoms): 40 to 146 s each on one H100.", "a search for paths on the learned potential PET-MAD-S 1.6, 3 runs (121 atoms): 1,073 to 2,134 s each on 4 vCPUs (AMD EPYC, Intel Xeon).", "r²SCAN relaxation of an element's crystal in our DFT code (1 atoms): 9 s on 8 vCPUs (AMD EPYC).", "PBEsol relaxation of an element's crystal in our DFT code (1 atoms): 7 s on 8 vCPUs (AMD EPYC).", "RPBE relaxation of an element's crystal in our DFT code (1 atoms): 6 s on 8 vCPUs (AMD EPYC).", "searches for lower electronic states, and single points in r²SCAN, PBEsol and RPBE, in our DFT code, 2 runs (120 atoms): 33 to 42 s each on one H200."]}